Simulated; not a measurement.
{"property": "adsorption energy", "adsorbate": "HfCl4", "adsorbate_name": "hafnium tetrachloride", "adsorbate_formula": "Cl4Hf", "surface": "bare rutile SnO₂(110)", "series": ["Adsorption of compounds of Hf on bare rutile SnO₂(110), changing the ligands", "Adsorption of the compounds MCl4 on bare rutile SnO₂(110), changing the central atom M", "Adsorption of HfCl4 on bare oxides, changing the oxide", "Adsorption of HfCl4 on the bare (110) faces of rutile oxides, changing the metal", "Adsorption of HfCl4 on rutile SnO₂(110), changing how the surface is ended"], "definition": "The energy of the slab with one adsorbate, less those of the relaxed clean slab and the free adsorbate, so that a negative one means binding. It has no zero-point, thermal or spin–orbit term.", "method": "Plane-wave PAW DFT, with a dipole correction and Gaussian smearing of 0.01 eV, extrapolated to none. r²SCAN+rVV10 relaxed the slabs at a cutoff of 570 eV with the Γ point. rev-vdW-DF2, RPBE-D3, HSE06-D3 and ωB97M-V are self-consistent single points on those structures, at 510 eV (570 for ωB97M-V). D3 is the dftd3 library's, with zero damping for RPBE and Becke–Johnson damping for HSE06. The free adsorbate is in a box, at Γ. The DFT code's cutoffs are the middle of a smooth edge, and its single points have its search for lower electronic states. The slab's runs have no spin, and that with the adsorbate was tested for a magnetic state.", "slab": "The slab was cut from the bulk crystal, with 4 trilayers, of which the lowest 2 are held. Its back is bare and relaxed. Its cell has 96 O and 48 Sn, and one adsorbate on one side, which is 0.78 per nm².", "search": "The learned potential PET-MAD with D3 and another learned potential proposed poses from 208 starts and 48 further moves. DFT took a few steps in 11 trials, and went on to relax 3. The search was for the whole molecule, and didn't look for its reactions, whose products may lie much lower. Starts were put in contact, so a barrier may lie between the gas and a structure here.", "known_errors": "Against 25 measured energies of small molecules on bare MgO, TiO₂ and ZnO, r²SCAN+rVV10 passed our check. It missed them by 0.12 eV on average (20% of their mean), always binding too strongly, and changes between like cases by 0.08 eV (23%). The other methods' errors in the energies were 9% in rev-vdW-DF2, 17% in RPBE-D3, 24% in HSE06-D3 and 19% in ωB97M-V. None of those adsorbates had Cl or Hf, so this case counts as unchecked. In 76 adsorptions of molecules on silicon and, less often, its oxide and nitride, mostly weak ones, the mean differences from our values corrected to CCSD(T) were 8% (0.05 eV) for r²SCAN+rVV10, 10% for rev-vdW-DF2, 12% for ωB97M-V, 15% for RPBE-D3 and 17% for HSE06-D3. In 70 random cases, two searches that were at least as thorough as this one differed by over 0.05 eV in five (by up to 1.2 eV, or about 50%), and in a sixth only one of them found a minimum with the molecule whole. So a lower structure is missed in a few per cent or more. In 25 cases, 1.3 to 2 times the area moved the energy by 0.02 eV on average (1%), and 0.19 at most. In 27 cases on nine crystalline faces, a slab half as thick again moved it by 0.01 eV on average (1%) and 0.08 at most, but on rutile TiO₂(110) the thickness moved it by up to 0.3 eV (12%).", "notes": ["Binding on this face changes with the number of layers. On the bare slab, split water is bound about 0.1 eV (6%) more weakly than with five or six."], "doubts": ["Some of these results are doubtful; see the notes after them."], "adsorption_energy_eV": {"r²SCAN+rVV10": -3.27, "rev-vdW-DF2": -2.65, "RPBE-D3": -2.39, "HSE06-D3": -3.46, "ωB97M-V": -3.54}, "agreement": "The 5 functionals agree on the sign. They span 1.15 eV, or 35% of r²SCAN+rVV10's value.", "lower_product_from_another_start": {"about": "So in r²SCAN+rVV10 the whole adsorbate is at best metastable. The barrier to this wasn't calculated and may be high, and other products may lie lower.", "binding": "It is split into Cl3Hf (bonded to the surface's O and Sn) and Cl (bonded to the surface's Sn). Within the adsorbate 1 Hf–Cl bond opened.", "energy_from_the_same_zero_eV": {"r²SCAN+rVV10": -4.23, "rev-vdW-DF2": -3.48, "RPBE-D3": -3.13, "HSE06-D3": -4.44, "ωB97M-V": -4.53}}, "in_r²SCAN+rVV10": {"geometry": {"about": "A bond here is a distance within 0.4 Å of the sum of two covalent radii, or 0.3 Å with H.", "binding": "Its Hf is bonded to 2 O of the surface; 2 of its Cl are each bonded to 1 Sn of the surface.", "bonds_to_the_surface": {"adsorbate Hf (which had bonds to 4 Cl) to surface O (which had bonds to 2 Sn)": {"ang": [2.08, 2.08], "bond_index_ICOBI": [0.66, 0.66]}, "adsorbate Cl (which had bonds to 1 Hf) to surface Sn (which had bonds to 5 O)": {"ang": [2.47, 2.47], "bond_index_ICOBI": [0.55, 0.55]}}, "height_of_its_lowest_Cl_over_the_outermost_O_ang": 1.06, "its_most_changed_bonds_free_and_adsorbed_ang": {"Hf–Cl": [[2.3, 2.731], [2.3, 2.73], [2.3, 2.379], [2.3, 2.344]]}, "largest_move_in_the_slab_but_for_H_ang": {"Sn": 0.42}, "shortest_distance_to_its_periodic_images_ang": 8.35}, "parts_of_the_energy_eV": {"straining_the_slab": 1.96, "straining_the_adsorbate": 4.0, "joining_the_two_in_those_shapes": -9.23}, "rVV10's_term_within_the_whole_eV": -0.65, "bader_charges_e": {"net_on_the_adsorbate's_atoms": 0.1, "at_its_closest_bonds_before_and_after": {"adsorbate Hf (which had bonds to 4 Cl)": [2.39, 2.55], "surface O (which had bonds to 2 Sn)": [-1.22, -1.31], "adsorbate Cl (which had bonds to 1 Hf)": [-0.6, -0.61], "surface Sn (which had bonds to 5 O)": [2.53, 2.54]}}, "dipole_of_the_free_adsorbate_debye": 0.01, "shift_of_the_vacuum_level_on_adsorption_eV": 0.61, "vibrations": {"about": "Harmonic and unscaled. The slab is fixed but for atoms bonded to the adsorbate (unless 6.5 or more times as heavy as their partner), so some modes are partly the slab's. The zero-point change is with all of it fixed. The adsorbed list has only modes with over 12% of their kinetic energy on the adsorbate, so it may lack the Hf–O stretching against the surface, in which mostly the slab's lighter atom moves. Modes against the surface are rough, and those under 100 cm⁻¹ aren't listed.", "free_per_cm": [398, 396, 396, 383, 103, 103, 103, 103, 103], "adsorbed_per_cm": [366, 320, 301, 292, 284, 203, 179, 176, 163, 157, 147, 136, 125, 101], "change_of_zero_point_energy_on_adsorption_eV": 0.03}, "other_relaxed_structures": [{"binding": "Its Hf is bonded to 1 O of the surface; 1 of its Cl is bonded to 1 Sn of the surface.", "closest_bonds": ["adsorbate Hf (which had bonds to 4 Cl) to surface O (which had bonds to 2 Sn), 2.00 Å", "adsorbate Cl (which had bonds to 1 Hf) to surface Sn (which had bonds to 5 O), 2.47 Å"], "energy_from_the_same_zero_eV": -2.64}], "structure": {"about": "In Å, from the slab's nearest atom, with z along the outward normal.", "cell_ang": [[11.709, 0.0, 0.0], [4.018, 10.997, 0.0], [0.0, 0.0, 34.0]], "adsorbate": ["Hf -0.80 -1.35 1.37", "Cl -0.91 -4.06 1.11", "Cl -0.38 -1.95 3.60", "Cl 1.78 -2.18 1.11", "Cl -2.09 0.49 2.17"], "nearest_atoms_of_the_slab": ["O 0.00 0.00 0.00", "O -2.34 -1.64 0.00", "Sn 1.96 -2.49 -1.33", "Sn -0.68 -4.33 -1.33", "Sn -1.29 -0.65 -1.51", "O -0.11 -2.34 -1.45", "O 2.58 -0.51 -1.38", "O -2.75 -4.24 -1.38", "O 4.03 -2.59 -1.21", "O -1.30 -6.31 -1.21", "O 1.36 -4.45 -1.30", "O -2.46 1.03 -1.31", "O 3.88 -5.25 0.07", "O 1.26 -7.09 0.07"]}}, "orbital_levels_from_the_vacuum_eV": {"about": "A thin slab's edges differ from a thick crystal's, and may be those of either face. An empty level within 1.2 eV of the vacuum is left out.", "r²SCAN+rVV10": {"clean_slab_over_the_whole_zone": {"highest_filled": -7.83, "lowest_empty": -6.4}, "free_adsorbate": {"highest_filled": -8.66, "lowest_empty": -2.77}, "with_the_adsorbate_on_the_mesh": {"highest_filled": -8.1, "lowest_empty": -6.95, "shares_of_those_on_the_adsorbate": [0.95, 0.01]}}, "HSE06": {"clean_slab_over_the_whole_zone": {"highest_filled": -8.64, "lowest_empty": -6.22}, "free_adsorbate": {"highest_filled": -9.29, "lowest_empty": -2.47}, "with_the_adsorbate_on_the_mesh": {"highest_filled": -8.7, "lowest_empty": -6.79, "shares_of_those_on_the_adsorbate": [0.96, 0.01]}}}, "notes_on_the_results": {"doubts": ["It counts as whole, but has 2 Hf–Cl bonds stretched by over 18%, and so has gone part of the way to a reaction."]}, "runs_below": "They are those on the slab with its adsorbate, and any that ran out of memory. The references' had like inputs, and are left out with their warnings. The first steps were stopped after six on purpose, which the DFT code can call a failure.", "run_times": ["relaxations with a learned potential, and not DFT (149 atoms): 29 s on one shared H100.", "search for poses with the learned potential PET-MAD-S 1.6.0 and D3 (149 atoms): 1,575 s on 16 vCPUs (AMD EPYC).", "r²SCAN+rVV10 first steps from several poses in the DFT code, 3 runs (149 atoms): 487 to 564 s each on 8 vCPUs (AMD EPYC).", "r²SCAN+rVV10 relaxation, 2 runs (149 atoms): 56 to 316 s each on 8 vCPUs (AMD EPYC).", "r²SCAN+rVV10 forces at displaced structures, for vibrations, in the DFT code (149 atoms): 2,428 s on 8 vCPUs (AMD EPYC).", "run in the DFT code that needed more memory, 3 runs: 198 to 260 s each on 8 vCPUs (AMD EPYC).", "r²SCAN+rVV10 single point, 3 runs (149 atoms): 156 to 243 s each on 16 vCPUs (AMD EPYC).", "rev-vdW-DF2 and RPBE single points, 2 runs (149 atoms): 59 to 70 s each on 8 vCPUs (AMD EPYC).", "HSE06 single point (149 atoms): 22 s on one H100.", "ωB97M-V single point (149 atoms): 30 s on one H200.", "HSE06 single point (149 atoms): 20 s on one H200.", "ωB97M-V single point (149 atoms): 34 s on one H100."]}